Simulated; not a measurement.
{"formula": "Sr2BiVO6", "space_group": "Cmc2_1", "property": "spin–orbit splittings at the band edges", "method": {"name": "r²SCAN with spin–orbit coupling", "program": "dft", "known_error": "In our tests on 11 semiconductors with no atom heavier than tellurium, r²SCAN's split-off energies were typically 5% under the measured ones (in Carrier and Wei, arXiv:cond-mat/0403409), while its gaps are usually too narrow, and its spin splittings have had only one test against measurement (Sakano et al., arXiv:1205.3005)."}, "notes": ["The bands, and so the gap, were made self-consistent with spin–orbit coupling, with no atom moved.", "Coordinates of k are in the reciprocal axes of the conventional cell.", "The remaining notes are on the crystal's structure and ground state.", "With spin–orbit coupling a gap in r²SCAN is usually too narrow, so it needn't be nearer the real one than the gap without."], "structure": {"cell": {"a": 9.411, "b": 12.299, "c": 5.716}, "sites": [["Sr", "8b", 0.1968, 0.1094, 0], ["Bi", "4a", 0, 0.4164, 0.0179], ["V", "4a", 0, 0.1846, 0.4513], ["O", "4a", 0, 0.0552, 0.336], ["O", "4a", 0, 0.1874, 0.7507], ["O", "8b", 0.1431, 0.4951, 0.7572], ["O", "8b", 0.1475, 0.2456, 0.3352]], "relaxed_in": "r²SCAN", "starting_structure": "a calculated one from the Open Quantum Materials Database"}, "values": {"r²SCAN_gap_without_the_coupling_eV": 3.35, "r²SCAN_gap_with_the_coupling_eV": 3.18, "valence_top_at": "near k = (0, 0.83, 0)", "conduction_bottom_at": "near k = (0.63, 0, 0)", "valence_spin_splitting_meV": 1, "valence_spin_splitting_coefficient_α_eV_Å": "under 0.05", "conduction_spin_splitting_meV": 14}, "ground_state": {"method": "r²SCAN", "program": "dft", "energy_above_hull_meV_per_atom": 0, "magnetic_order": "none"}, "notes_on_the_results": {"notes": ["Without the coupling, the conduction edge at the zone-boundary point k = (0.5, 0.5, 0) has three levels within 142 meV. With it, the second pair of levels there lies 277 meV higher than the first, and the third 331 meV higher. The closest fit to one threefold level has a split-off energy of 285 meV. That doesn't count as a value, since without the coupling another level lies only 25 meV beyond them, and may be among those pairs.", "Without the coupling, the valence edge isn't a threefold level that lies clear of the other bands, so it gets no split-off energy.", "Spins at the valence edge: the band's two branches lie 1.0 meV apart. The edge lies 0.085 Å⁻¹ from the zone-boundary point k = (0, 1, 0), where time reversal makes them meet, and under 1 meV higher than the band there. Near that point they have no splitting that is linear in k, or one with a coefficient under 0.05 eV Å. The fit gives about 0.006, which is too small to be resolved here.", "Spins at the conduction edge: the band's two branches lie 14 meV apart, with their spins along [0 1 0]. The edge is a valley away from the k-points at which time reversal makes them meet, so it has no linear coefficient. Of such points the band comes nearest to the edge at the zone-boundary point k = (0.5, 0.5, 0), 25 meV higher, near which its branches part by 2αk, with α of 0.13 eV Å along [0 0 1], 0.06 roughly along [1 3 0], and next to nothing at right angles to both.", "The remaining notes are on the crystal's structure and ground state.", "Without spin–orbit coupling, a wide gap in r²SCAN of an oxide of Bi is typically within about 10% of the measured edge of absorption."]}, "run_times": {"this_property": ["r²SCAN+SOC single point with band energies (20 atoms, 32 k-points, with a search for the band edges over many further k-points): 88 s on 16 vCPUs (AMD EPYC)."]}}